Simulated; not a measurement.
{"formula": "GeV2O6", "space_group": "P-1", "property": "lattice thermal conductivity", "of": {"temperature_K": 600}, "method": {"name": "the phonons' Boltzmann equation with three-phonon, four-phonon and isotope scattering but none by spins, and wave-like tunnelling between branches, on forces from r²SCAN+U", "program": "The DFT code, phono3py 4.13 and FourPhonon 1.3, with our own scripts for the force constants", "known_error": "In our test of r²SCAN near 300 K on 7 crystals with such strongly damped phonons, it was typically a factor of 1.4 from the measured value, and mostly too low. None of those was a metal or a magnet, or held hydrogen."}, "notes": ["The crystal is taken as perfectly ordered, and any mixing of its elements on one kind of site, as in a solid solution, would usually lower the conductivity, and greatly if their masses differ widely.", "The conductivity is a mean over directions, for the perfect lattice as it is at 0 K, whether or not that survives to this temperature.", "The force constants were fitted to the forces in 158 randomly displaced supercells, with Born charges found by perturbation theory with PBEsol+U, on the crystal as relaxed in that, with a U of 2.4 eV on V.", "The forces are those of the ferromagnetic state that was calculated, at 0 K. Heat that the spins carry is left out, and so is their scattering of phonons. That scattering would lower the lattice's part, above all where the spins are disordered. In our test at 300 K, MnF₂, MnO and MnTe, and NiO and Fe₂O₃ with a U, came out at 0.7 to 1.4 times their measured conductivities, but Cr₂O₃ at 3.4 times.", "The strongest bonds set the cubic forces' share, which says little of a loosely held atom.", "The carriers' medians are weighted by the heat that each mode carries, and that of the free path needn't be the product of the other two. These medians follow whichever modes still carry the heat, so more scattering can raise them.", "The carriers' speed along a direction is only its part that way, and the figures that name no direction are of the mean.", "Branches are counted from the lowest at each wavevector.", "The phonons' mesh has 1,071 wavevectors, and a listed mode's share of the heat is that of all its equivalent wavevectors together. The modes nearest Γ also stand for the longer waves that the mesh misses, so their shares, and those of the lowest frequencies, depend on the mesh.", "Tunnelling between branches is in the conductivity, and is left out of the shares of the heat and of the medians.", "An element's sites are numbered in the order in which the structure lists them.", "The heat capacity and the diffusivity too are the vibrations' alone.", "Wavevectors q are in the reciprocal axes of the conventional cell.", "The remaining notes are on the crystal's structure and ground state.", "r²SCAN+U can choose the wrong magnetic order, or give one to a crystal that really has none.", "A U can give moments to a compound with one d electron that really has none, as it does the metal SrVO₃, and VO₂, whose ions really pair."], "caution": "Some of these results are doubtful; see the notes after them.", "values": {"conductivity_W_per_m_K": 6.6, "conductivity_by_axis_W_per_m_K": {"a": 10, "b": 4.4, "c": 5.2}, "principal_conductivities_W_per_m_K": [3.9, 5.3, 11], "isotopically_pure_conductivity_W_per_m_K": 6.6, "conductivity_in_100_nm_grains_W_per_m_K": 5.3, "conductivity_by_axis_within_one_100_nm_grain_W_per_m_K": {"a": 8.5, "b": 3.5, "c": 4.1}, "frequency_below_which_heat_is_carried_in_100_nm_grains_cm-1": {"50%": 132, "90%": 364}, "percent_of_heat_by_the_lowest_three_branches_in_100_nm_grains": 59, "lattice_thermal_diffusivity_mm2_per_s": 1.8, "isochoric_heat_capacity_MJ_per_m3_K": 3.64, "heat_carriers": {"median_free_path_nm": 12, "median_speed_km_per_s": 4.1, "median_lifetime_ps": 2.7, "percent_of_heat_capacity_that_carries_half_the_heat": 1.0}, "heat_carriers_along_the_best_direction": {"median_speed_km_per_s": 3.5, "median_lifetime_ps": 2.2, "percent_of_heat_capacity_that_carries_half_the_heat": 1.0}, "heat_carriers_along_the_worst_direction": {"median_speed_km_per_s": 2.3, "median_lifetime_ps": 2.7, "percent_of_heat_capacity_that_carries_half_the_heat": 0.73}, "frequency_below_which_heat_is_carried_cm-1": {"50%": 103, "90%": 328}, "percent_of_heat_by_frequency_cm-1": {"0 to 50": 18, "50 to 100": 31, "100 to 150": 17, "150 to 200": 10, "200 to 250": 8, "250 to 300": 5, "300 to 350": 3, "350 to 400": 2, "400 to 450": 1, "over 450": 5}, "percent_of_heat_by_branch": {"1": 19, "2": 23, "3": 25, "4": 6, "5": 5, "6": 4, "7 to 27": 18}, "modes_that_carry_the_most_heat": [{"branch": 3, "at": "q = (1/17, 0, 0)", "equivalent_wavevectors": 2, "frequency_cm-1": 66, "speed_km_per_s": 9.4, "lifetime_ps": 12, "percent_of_heat": 2.5}, {"branch": 3, "at": "q = (1/17, 0, 1/7)", "equivalent_wavevectors": 2, "frequency_cm-1": 81, "speed_km_per_s": 9.0, "lifetime_ps": 12, "percent_of_heat": 2.3}, {"branch": 2, "at": "q = (0, 0, 1/7)", "equivalent_wavevectors": 2, "frequency_cm-1": 34, "speed_km_per_s": 5.0, "lifetime_ps": 37, "percent_of_heat": 2.2}, {"branch": 2, "at": "q = (1/17, 0, 0)", "equivalent_wavevectors": 2, "frequency_cm-1": 38, "speed_km_per_s": 5.5, "lifetime_ps": 29, "percent_of_heat": 2.2}, {"branch": 3, "at": "q = (0, 1/9, 0)", "equivalent_wavevectors": 2, "frequency_cm-1": 50, "speed_km_per_s": 6.4, "lifetime_ps": 15, "percent_of_heat": 1.9}, {"branch": 3, "at": "q = (1/17, −1/9, 0)", "equivalent_wavevectors": 2, "frequency_cm-1": 84, "speed_km_per_s": 8.5, "lifetime_ps": 9.7, "percent_of_heat": 1.6}, {"branch": 3, "at": "q = (0, 0, 1/7)", "equivalent_wavevectors": 2, "frequency_cm-1": 53, "speed_km_per_s": 8.2, "lifetime_ps": 9.8, "percent_of_heat": 1.6}, {"branch": 1, "at": "q = (1/17, 0, 0)", "equivalent_wavevectors": 2, "frequency_cm-1": 24, "speed_km_per_s": 3.7, "lifetime_ps": 44, "percent_of_heat": 1.4}], "heat_capacity_weighted_anharmonic_linewidth_percent_of_frequency": 4.4, "cubic_forces_at_classical_thermal_displacements_percent_of_harmonic": 20, "four_phonon_percent_of_heat_carrying_phonons_scattering": 8, "tunnelling_percent_of_conductivity": 12}, "structure": {"cell": {"a": 2.872, "b": 4.644, "c": 7.082, "alpha": 87, "beta": 80.5, "gamma": 88.59}, "sites": [["Ge", "1a", 0, 0, 0], ["V", "2i", 0.327, 0.4679, 0.3147], ["O", "2i", 0.0678, 0.3112, 0.8108], ["O", "2i", 0.2268, 0.7052, 0.5499], ["O", "2i", 0.4414, 0.1736, 0.1258]], "relaxed_in": "r²SCAN+U (U = 1 eV on V)", "starting_structure": "a calculated one from the Alexandria database"}, "ground_state": {"method": "r²SCAN+U", "program": "dft", "energy_above_hull_meV_per_atom": 61, "magnetic_order": "ferromagnetic", "kind_of_order_is_decided_in_this_method": false}, "notes_on_the_results": {"notes": ["The direction of the lowest principal value lies 26° from the normal to a and c.", "The conductivity would be 8% higher without four-phonon scattering, and 1% lower in the relaxation-time approximation.", "Our own correction for the longest sound waves, which phono3py's mesh samples poorly, gives 11% of the conductivity.", "The grains' walls are taken to scatter every phonon. The conductivity in grains includes 0.79 W/(m K) of tunnelling, which was calculated again with the walls' scattering added to the modes' widths. The values by axis within one grain include tunnelling.", "Tunnelling isn't calculated again for the mean values without four-phonon scattering and with one isotope of each element, but is held at 0.79 W/(m K).", "By the fitted force constants, the lowest optical mode at Γ is 136 cm⁻¹, with 83% of its kinetic energy on O (44% on O1 and 34% on O3) and 17% on V; and the lowest mode of the waves that double the cell, at q = (0, 0, 1/2), is 49 cm⁻¹, moving the atoms mostly along b, with 33% of its kinetic energy on O (15% on O1 and 15% on O3), 34% on V and 33% on Ge. A mode can be low because its atoms are heavy, so these shares needn't show which atom is held most loosely.", "At 600 K its phonons are strongly damped. Heat then also shifts their frequencies, which is left out, and can change the value by a third or more.", "A separate calculation of its harmonic spectrum, by frozen waves, found no imaginary mode at its own wavevectors.", "The remaining notes are on the crystal's structure and ground state.", "The magnetic order is undecided, since the lowest states are too close to rank with confidence.", "The gap depends on the order: in r²SCAN+U and on the same k-points, another state, with opposed spins and no net moment, has a gap that is 0.18 eV wider."]}, "run_times": {"this_property": ["Drawing of randomly displaced supercells: 2 s on 4 vCPUs (Intel Xeon).", "r²SCAN+U single point, 63 runs (spin-polarised): from 22 s (27 atoms, 60 k-points) to 5.1 min (45 atoms, 48 k-points) on 16 vCPUs, summing to 77 min.", "r²SCAN+U single point, 18 runs (spin-polarised): from 4 s (27 atoms, 81 k-points) to 6 s (45 atoms, 72 k-points) on one H100 GPU, summing to 90 s.", "r²SCAN+U single point, 81 runs (spin-polarised): from 50 s (27 atoms, 60 k-points) to 24 min (45 atoms, 45 k-points) on 4 vCPUs, summing to 5.4 h.", "PBEsol+U single point, 5 runs (9 atoms, spin-polarised): from 5 s (56 k-points, light settings) to 17 s (416 k-points) on 4 vCPUs, summing to 47 s.", "PBEsol+U single point (9 atoms, 448 k-points, spin-polarised): 8 s on 16 vCPUs (AMD EPYC).", "PBEsol+U search for the lowest filling of the orbitals, 2 runs (9 atoms, 30 k-points, spin-polarised, light settings): 3 to 7 s each on 4 vCPUs (AMD EPYC).", "PBEsol+U relaxation (9 atoms, 200 k-points, spin-polarised, 10 steps): 51 s on 4 vCPUs (Intel Xeon 6975P-C).", "PBEsol+U single point with band energies, 2 runs (9 atoms, 416 k-points, spin-polarised): 17 s (bands at 30 k-points) and 36 s (bands at 680 k-points) on 4 vCPUs (Intel Xeon 6975P-C).", "PBEsol+U DFPT permittivity and Born charges with their ground state (9 atoms, 264 k-points, 288-point k-mesh for the field's response in a reduced basis, 576-point k-mesh for the sum of the electric susceptibility, spin-polarised): 99 s on 16 vCPUs (AMD EPYC).", "phono3py and FourPhonon, phonon Boltzmann transport with three-phonon scattering and randomly sampled four-phonon processes, after a fit of force constants to given forces (9 atoms, 1,071 three-phonon q-points): 8.0 min on 16 vCPUs (AMD EPYC).", "Together these used 45 vCPU-hours and 90 s of an H100."]}}